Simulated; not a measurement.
{"formula": "Fe3Al4", "space_group": "C2/m", "property": "relaxed structure and formation energy", "method": {"name": "r²SCAN", "program": "dft", "known_error": "On magnetic metals in our tests, it missed measured formation enthalpies by 0.08 eV per atom and volumes by 2% on average. Its competing phases and elements may have used one too. Put on one zero, their energies agreed within 0.13 meV per atom in nine of ten, but about one magnetic run in fifty ended in another state."}, "notes": ["A learned potential took the relaxation's first steps, and DFT finished it. No distortion of lower symmetry was looked for, except any that an order of spins or orbitals brings, so the crystal may be unstable against one.", "The hull is built from a list of measured and predicted phases of these elements, in the same method. Most of those were relaxed by a learned potential and then loosely by DFT, which in a few left the potential's cell as it was.", "In our tests the cohesive energies of 22 transition metals missed by 0.4 eV per atom on average, and a compound carries its elements' errors in proportion.", "The states at the Fermi level are averaged over about 0.1 eV.", "A label such as Fe1 counts that element's sites, in the structure's order.", "The formation energy is relative to ferromagnetic bcc Fe and fcc Al.", "Our list of phases has no other structure of this formula, so none was compared.", "r²SCAN puts the magnetic metals Cr, Fe and Co too low in energy beside many of their compounds, so one that has been made can seem unstable, most of all where that element is among its competing phases. In our tests, the formation energies of CoSb, Co₂P, Zr₂Co, HfCo₂, FeGe, FeSi and Cr₃Si lay about 0.1 to 0.2 eV per atom above measured ones, but those of Pt's alloys with Cr or Fe (CrPt₃, FePt, FePt₃ and Fe₃Pt) lay about as far below.", "r²SCAN can give a metal moments that are too large, or that the real one lacks, and can choose the wrong order."], "caution": "Some of these results are doubtful; see the notes after them.", "values": {"formation_energy_eV_per_atom": -0.251, "energy_above_hull_meV_per_atom": 0, "cohesive_energy_eV_per_atom": 4.3, "band_gap_eV": 0.0, "states_at_fermi_level_per_eV_per_atom": 0.28, "unenhanced_sommerfeld_coefficient_mJ_per_K2_per_mol_of_atoms": 0.66, "density_g_per_cm3": 4.85, "volume_Å3_per_atom": 13.47, "magnetic_order": "antiferromagnetic", "kind_of_order_is_decided_in_this_method": false, "net_moment_μB_per_formula_unit": 0.0, "dimensions_of_bonding": 3, "is_polar": false, "nearest_neighbours_Å": {"Fe–Al": 2.42, "Fe–Fe": 2.5}, "neighbours": {"Fe1": "4 Fe at 2.55 Å and 8 Al (2 at 2.56, 2 at 2.59 and 4 at 2.64 Å)", "Fe2": "8 Al at 2.45 to 2.69 Å and 3 Fe (2 at 2.50 and 1 at 2.90 Å)", "Fe3": "7 Al (1 at 2.42, 4 at 2.46 and 2 at 2.49 Å) and 3 Fe (2 at 2.64 and 1 at 2.90 Å)", "Fe4": "7 Al at 2.47 to 2.60 Å and 3 Fe (1 at 2.50, 1 at 2.55 and 1 at 2.64 Å)", "Al1": "5 Fe at 2.45 to 2.69 Å and 5 Al (1 at 2.73, 2 at 2.86 and 2 at 2.91 Å)", "Al2": "6 Fe at 2.42 to 2.56 Å and 6 Al (2 at 2.86, 2 at 2.90 and 2 at 3.10 Å)", "Al3": "6 Fe at 2.46 to 2.64 Å and 7 Al at 2.75 to 3.03 Å", "Al4": "5 Fe at 2.46 to 2.64 Å and 7 Al at 2.60 to 3.10 Å"}, "lowest_mixture_of_other_formulas": [{"formula": "FeAl2", "space_group": "I4/mmm", "share_of_atoms": 0.714, "formation_energy_eV_per_atom": -0.251, "structure_is_by_analogy": true}, {"formula": "Fe2Al", "space_group": "P-3m1", "share_of_atoms": 0.286, "formation_energy_eV_per_atom": -0.227, "structure_is_from": "Alexandria"}], "energy_above_that_mixture_meV_per_atom": -7}, "structure": {"cell": {"a": 10.154, "b": 7.55, "c": 7.694, "beta": 106.46}, "sites": [["Fe", "2a", 0, 0, 0], ["Fe", "4i", 0.218, 0, 0.6437], ["Fe", "4i", 0.4873, 0, 0.3011], ["Fe", "8j", 0.1311, 0.2031, 0.843], ["Al", "4i", 0.0449, 0, 0.3488], ["Al", "4i", 0.2625, 0, 0.0814], ["Al", "8j", 0.1119, 0.299, 0.1508], ["Al", "8j", 0.1458, 0.319, 0.5425]], "relaxed_in": "r²SCAN", "before_relaxation": {"source": "a guess, made by putting other elements into another crystal's structure, and relaxing or resizing it with learned potentials", "space_group": "C2/m", "cell": {"a": 10.07, "b": 7.536, "c": 7.715, "beta": 106.46}, "sites": [["Fe", "2a", 0, 0, 0], ["Fe", "4i", 0.2179, 0, 0.6469], ["Fe", "4i", 0.4868, 0, 0.3022], ["Fe", "8j", 0.13, 0.2052, 0.8433], ["Al", "4i", 0.0461, 0, 0.3495], ["Al", "4i", 0.2619, 0, 0.0807], ["Al", "8j", 0.1131, 0.3005, 0.1512], ["Al", "8j", 0.147, 0.3182, 0.5439]]}}, "notes_on_the_results": {"notes": ["The relaxed crystal is itself among the listed phases, one built by analogy with a form of Fe₃Ga₄.", "The magnetic order is undecided, since the lowest states are too close to rank with confidence."]}, "run_times": {"relaxation_and_ground_state": ["The learned potential PET-OMat, first guess at the structure, which DFT may not use (21 atoms): 8 s on 4 vCPUs (AMD EPYC).", "r²SCAN single point (21 atoms, 45 k-points, spin-polarised): 19 s on 4 vCPUs (AMD EPYC).", "r²SCAN single point, 31 runs: from 8 s (21 atoms, 192 k-points, light settings) to 44 s (42 atoms, 192 k-points, spin-polarised) on 16 vCPUs, summing to 13 min.", "r²SCAN relaxation, 2 runs (spin-polarised): 33 s (21 atoms, 144 k-points, 6 steps) and 34 s (42 atoms, 72 k-points, 5 steps) on 16 vCPUs (AMD EPYC).", "r²SCAN single point, 10 runs (spin-polarised, light settings): from 36 s (42 atoms, 96 k-points) to 17 min (42 atoms, 90 k-points) on 16 vCPUs (AMD EPYC), summing to 74 min.", "r²SCAN single point, 4 runs (42 atoms, 98 k-points, spin-polarised, light settings): 3.9 to 6.9 min each on 32 vCPUs (AMD EPYC), summing to 22 min.", "r²SCAN single point, with its SCF unconverged, 4 runs (42 atoms, 98 k-points, spin-polarised, light settings): 5.4 to 6.2 min each on 16 vCPUs (AMD EPYC), summing to 23 min.", "r²SCAN relaxation (21 atoms, 144 k-points, spin-polarised, 7 steps): 4.5 min on 16 vCPUs (AMD EPYC).", "r²SCAN single point with band energies (42 atoms, 192 k-points, bands at 141 k-points, spin-polarised): 2.2 min on 16 vCPUs (AMD EPYC).", "Together these used 43 vCPU-hours."]}}